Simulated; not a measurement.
{"formula": "CsK2AgS2", "space_group": "Pnnm", "property": "band gap", "method": {"name": "HSE06, without phonons or spin–orbit coupling, but for the values that name the coupling", "program": "dft", "known_error": "In our tests on 80 compounds of Cu or Ag, HSE06 missed the measured gap by 0.35 eV on average, and was usually too narrow."}, "notes": ["Coordinates of k are in the reciprocal axes of the conventional cell."], "structure": {"cell": {"a": 8.02, "b": 8.209, "c": 5.698}, "sites": [["Cs", "2a", 0, 0, 0], ["K", "4g", 0.3772, 0.2507, 0], ["Ag", "2c", 0, 0.5, 0], ["S", "4g", 0.2572, 0.6334, 0]], "relaxed_in": "r²SCAN+rVV10", "starting_structure": "a calculated one from the Alexandria database"}, "values": {"band_gap_eV": 3.36, "gap_type": "indirect", "valence_top_at": "zone-boundary point k = (0.5, 0.5, 0)", "conduction_bottom_at": "Γ", "least_direct_gap_eV": 3.67, "least_direct_gap_at": "Γ", "band_gap_with_spin_orbit_eV": 3.34}, "ground_state": {"method": "r²SCAN+rVV10", "program": "dft", "energy_above_hull_meV_per_atom": 0, "band_gap_eV": 2.7, "magnetic_order": "none"}, "notes_on_the_results": {"notes": ["The gap with spin–orbit coupling is HSE06's, less the 0.02 eV that the coupling takes from the gap in r²SCAN on this structure."]}, "run_times": {"this_property": ["HSE06 single point with band energies (12 atoms, 36 k-points, bands at 9 k-points): 22 s on 16 vCPUs (Intel Xeon).", "r²SCAN single point, 2 runs (12 atoms): 14 s (24 k-points) and 44 s (120 k-points) on 4 vCPUs (Intel Xeon).", "r²SCAN single point with band energies (12 atoms, 24 k-points, bands at 55 k-points): 9 s on 16 vCPUs (Intel Xeon).", "r²SCAN single point with band energies, 3 runs (12 atoms, 24 k-points): from 17 s to 27 s (both of those: bands at 10 k-points) on 4 vCPUs (Intel Xeon), summing to 69 s.", "r²SCAN+SOC single point with band energies (12 atoms, 24 k-points, with a search for the band edges over many further k-points): 21 s on 16 vCPUs (Intel Xeon).", "Together these used 22 vCPU-minutes.", "Of these, the runs added for a study of the band edges with spin–orbit coupling (methods run: r²SCAN, r²SCAN+SOC) used 16 vCPU-minutes.", "A calculation may also rest on runs that weren't added for it."]}}